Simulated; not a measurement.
{"formula": "Ti2InN", "space_group": "P6_3/mmc", "property": "barrier to an atom's migration", "of": {"atom": "N", "mechanism": "interstitial", "path": "the easiest"}, "method": {"name": "r²SCAN in a supercell, on paths from nudged elastic bands in the learned potential PET-MAD", "program": "The DFT code, with UPET 0.3.1 and ASE 3.30 for the paths"}, "notes": ["The barrier is the least energy, above the lowest form of one isolated interstitial, at which the hops that were found join into an endless path. The energy to make the interstitial, its binding to other defects, and zero-point motion are left out.", "The supercell has 72 atoms and repeats every 9.2 Å, with the crystal's lattice held. The interstitial is neutral, since the crystal is a metal.", "The potential's own values, the hops' lengths and the size corrections come from structures that the learned potential PET-MAD relaxed and DFT didn't. The potential was trained on r²SCAN.", "Each energy has its own size correction, for the strain between the defect and its periodic copies, which the potential finds in a cell of 288 atoms.", "Fixed settings of the search for hops, unless a run says otherwise: BFGS relaxes the defect's forms to 0.015 eV/Å or for 150 steps, whichever comes first. A band starts with 5 to 9 images between its ends, and has springs of 1 eV/Å² and the improved tangent. FIRE moves it to 0.3 eV/Å or for 25 steps, and then, with its top image climbing and looser limits for the others, to 0.04 eV/Å or for 80 steps. A band that passes a resting place is split there. A top image that hasn't settled is then moved on its own, by BFGS. A hop is given up if its ends relax to other places, if over 0.12 eV/Å is left on its top image, or if an atom jumps over 2.2 Å between images. In a larger cell BFGS relaxes each form and saddle to 0.01 eV/Å or for 110 steps, with a saddle kept from moving along its band. Any band still running 120 minutes into the search is stopped, and so is any relaxation at 180 minutes.", "Fixed settings of DFT's correction of a hop: it takes up to 10 quasi-Newton steps, which start from the potential's force constants and move no atom over 0.2 Å. They end once the next is predicted to change the energy by under 0.02 eV, or 0.06 after the last that is allowed, and that change is added. A saddle whose first forces reach 0.15 eV/Å (rms) is also tested by a step off it, if any step is left."], "caution": "Some of these results are doubtful; see the notes after them.", "values": {"barrier_eV": 1.13, "path_crosses_the_crystal": "in the ab plane", "hops_calculated_in_DFT": [{"between": "form A and form B", "length_Å": 1.78, "saddle_above_the_lowest_form_eV": 1.13}], "neighbours_of_the_moving_atom": {"at_the_limiting_saddle": "2 Ti at 1.89 Å and 1 In at 2.07 Å", "nearest_other_atom_there": "N at 2.50 Å", "nearest_Ti_there_had_they_not_moved": "1.85 Å"}, "size_correction_in_the_barrier_eV": -0.01, "by_the_learned_potential_alone": {"barrier_eV": 0.96, "energies_along_the_limiting_hop_without_size_correction_eV": [0.0, 0.15, 0.65, 0.98, 0.91, 0.75, 0.61], "limiting_hop_bows_by_Å": 0.0}}, "structure": {"cell": {"a": 3.068, "c": 14.036}, "sites": [["Ti", "4f", "1/3", "2/3", 0.5797], ["In", "2c", "1/3", "2/3", 0.25], ["N", "2a", 0, 0, 0]], "relaxed_in": "r²SCAN", "starting_structure": "a calculated one from the Materials Project"}, "ground_state": {"method": "r²SCAN", "program": "dft", "energy_above_hull_meV_per_atom": 0, "magnetic_order": "none"}, "notes_on_the_results": {"notes": ["As the potential relaxes it, without DFT, the interstitial can rest in several forms. Form A is at (0.33, 0.67, 0.14), with 3 Ti at 1.94 Å and 1 In at 2.01 Å. Form B, which is 0.59 eV higher, is at (0.00, 0.00, 0.16), with 3 Ti at 2.04 Å and 3 In at 2.30 Å.", "On the potential's interstitial and saddle, r²SCAN found forces of 0.12 eV/Å (rms). Relaxing them in r²SCAN moved atoms by up to 0.06 Å. That took 1 step for the interstitial and 1 step for the saddle.", "No barrier is given for all three directions, since one candidate hop's saddle wasn't reached or wasn't sought, and the learned potential's rough energy halfway along it leaves open that this hop gives a lower path.", "In the supercell the potential has 0.98 eV for the saddle that limits its own easiest path, and on the same structures, with no atom moved, a second potential, PET-OMat, has 0.95 eV.", "The search follows a limited number of forms and hops, and can miss a lower path. Of 14 candidate hops, 13 were followed to a saddle, and 3 of those proved to be several hops in a row."]}, "run_times": {"this_property": ["The learned potential PET-MAD, relaxations and nudged elastic bands for an interstitial's hops (73 atoms, at least 13 paths, minima and saddles relaxed again with 289 atoms): 60 min on 16 vCPUs (AMD EPYC).", "The learned potential PET-MAD, finite-difference Hessian to precondition DFT's steps, 2 runs (73 atoms): 65 to 71 s each on 4 vCPUs (AMD EPYC).", "r²SCAN single point, 4 runs (73 atoms, 75 k-points): 57 s to 2.2 min each on 16 vCPUs (AMD EPYC), summing to 6.4 min.", "Together these used 18 vCPU-hours."]}}